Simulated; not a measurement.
{"film": "amorphous Ga–Zn oxide (Ga:Zn = 1:1)", "defect": "one added H", "method": "Plane-wave PAW DFT in VASP 6.6.1, with the potentials In_d, Ga_d_GW, Zn, O and H, at 450 eV, in a periodic amorphous cell of about 72 metal atoms, made self-consistent at the one k-point (¼, ¼, ¼). Each run begins with a rough one in PBEsol, which in a charged cell gives a BRMIX warning, as it starts from neutral atoms. Every run is a single point at a structure that r²SCAN relaxed in our DFT code, in a cell that a learned potential had quenched. A defect's structure is a minimum from a search about one site. It needn't be the lowest there, nor its charge the stable one. The cell has one defect for about 100 O, and a uniform background cancels any charge. Its O are matched to the perfect film's by the least movement, which also names any vacant site, and a distance from the defect is from the nearest of that site and its H. r²SCAN and LAK are meta-GGAs, and HSE06 is a screened hybrid. A shift is a core electron's binding energy, as XPS sees it, less its element's mean in the perfect cell. An initial-state shift has no hole, and is that of the depth of r²SCAN's 1s level, for the metals too. A shift with the hole comes from the cost in total energy of taking an electron from one atom's O 1s, In 3d, Ga 2p or Zn 2p shell and out of the cell, while the valence electrons relax, without spin, and the atoms and the other core electrons are held. That cost less the 1s level's depth is set against its mean over eight O, or two atoms of that metal, drawn at random from the perfect cell, and the difference is added to the initial-state shift. A defect's cell is aligned with the perfect one on the levels of the half of the atoms that lie furthest from the defect. The atoms described are any hydroxyl's O, the nearest metal to any H on metal and, where electrons are trapped, the nearby metal or pair of metals whose spheres gain most s electrons in r²SCAN. Beside an H, those must also match the metals that hold the electrons in our DFT code. If that leaves no O or no metal, the most changed one is added, which is that within 4 Å whose 1s level the defect moves most, up or down. In, Ga and Zn count as bonded to O within 2.65, 2.35 and 2.5 Å, and to H within 2.45, 2.2 and 2.25, and H to O within 1.3.", "film's_making": "The film is modelled by 8 cubic, periodic and stoichiometric cells of 162 atoms, with no surface and no hydrogen of their own. A learned potential cooled each from a melt, at 10 K/ps from 1,900 to 700 K, at no pressure. r²SCAN relaxed the cells to zero pressure, though a cube keeps a shear stress of about 1 GPa, and aged them: it put a vacancy (neutral, and +2) or a proton at each O, or a hydride beside each metal atom, relaxed, undid that and relaxed again, and kept any form that was over 0.04 eV lower with no O–O or metal–metal bond. A wider search can still find lower ones. A sputtered or ALD film isn't made so, and its structure may differ.", "known_errors": "An initial-state shift can have the wrong sign beside a defect: in our first 450 or so defects, r²SCAN's hole added 0.4 to 1.0 eV at a hydroxyl, and took 0.3 to 1.0 eV from a metal with trapped electrons, 0.2 ± 0.1 from a hydride's metal and 0.1 ± 0.2 from an O beside a vacancy. Beside a charged defect that was alone, with no free carriers, the shifts would be roughly 0.2 eV higher for each positive charge and lower for each negative one, which can be 100% of them, and that isn't added. The few drawn atoms leave the zero of the shifts with a hole unsure by about 0.04 eV, or 8% of a shift of 0.5 eV. In five defects' cells, a cutoff of 600 eV or four k-points moved r²SCAN's shifts by at most 0.01 eV, or 2% of their mean size. Between gases, such shifts were within about 5% of those of PySCF with all electrons, though each metal had only two or three gases. No larger cell was tried, and no second code has repeated a film.", "lab_check": "Against hydroxyls' measured O 1s shifts in eight crystalline hydroxides and oxyhydroxides, r²SCAN's were 14% (0.16 eV) off on average, mostly too small, which passes our bar of 25%. LAK's and HSE06's were 12% off. In amorphous InGaZnO₄, ZnGa₂O₄ and ZnAl₂O₄, seven separations of O 1s from a metal's line, less the same in that metal's own oxide, were 92% (0.23 eV) off in r²SCAN, which misses that bar, though the sources themselves scatter by 0.1 to 0.3 eV. The shifts of metal–metal bonds in GaSe and InSe had the right sign and were 33% too small, but are too few for a test. No shift at a vacancy or a hydride was checked.", "series": "XPS shifts: added H atoms in amorphous Ga–Zn oxide (Ga:Zn = 1:1)", "cell": {"name": "cell 7, site 150", "atoms_with_no_defect": "Ga36 Zn36 O90", "side_Å": 12.69, "film's_density_g/cm³": 5.17}, "charge": "−1", "hydrogen_is": "a hydroxyl", "atoms_within_4_Å_of_the_defect_or_described_below,_by_their_numbers_in_this_cell,_xyz_in_Å": "H 162: 0.00 0.00 0.00; O 119: -0.69 0.51 -0.49; O 158: 0.98 -1.27 0.52; Zn 68: -0.45 0.28 -2.50; Ga 3: -0.80 2.43 -0.49; Zn 65: 1.56 -1.86 -1.22; Zn 43: -0.29 -2.57 1.02; Ga 23: 1.72 2.15 0.84; Ga 17: -0.02 1.42 2.60; Ga 1: 2.35 -0.76 1.64; O 96: 1.04 2.72 -0.79; O 154: 2.88 0.67 0.58; O 143: -0.09 -0.43 3.15; O 88: 0.49 -1.58 -2.75; O 111: -1.15 -3.11 -0.69; O 150: -2.38 -0.31 -2.56; O 133: -2.59 2.35 0.42; O 160: -1.55 2.35 -2.16; Zn 49: -2.48 -2.02 -1.61; O 104: -1.94 1.27 3.03; Ga 27: -1.87 -1.01 3.17; O 129: 0.99 0.99 -3.60; Ga 4: -3.23 1.26 1.73; O 137: -1.84 -2.67 2.14; O 85: 3.34 -1.00 -1.81", "about_this_form": ["Its H is bonded as at charge +1, and metals nearby trap the two further electrons. Except in Ga-rich films with no In, such forms nearly always lie over their site's form at +1 in HSE06, even with the Fermi level at the conduction edge."], "atoms": [{"line": "O 1s of atom 119", "is": "a hydroxyl's O", "neighbours_(and_how_many_O_each_metal_has)": "Ga at 1.93 Å (5 O), Zn at 2.04 Å (5 O); H at 0.984 Å", "from_the_defect_Å": 0.98, "in_the_perfect_film": "Ga at 1.83 Å (4 O), Ga at 1.90 Å (4 O), Ga at 1.93 Å (5 O)", "moved_from_there_Å": 2.25, "initial-state_shift_in_r²SCAN_eV": -0.35, "of_which_the_change_from_the_perfect_film_eV": -0.63, "shift_with_the_hole_eV": {"r²SCAN": 0.13, "LAK": 0.25, "HSE06": 0.11}}, {"line": "Ga 2p of atom 17", "is": "a metal with a share of the trapped electrons", "neighbours": "O at 1.87, 1.93 and 1.97 Å; nearest metal Ga at 2.58 Å", "from_the_defect_Å": 2.96, "in_the_perfect_film": "O at 1.82, 1.83, 1.85 and 1.88 Å; nearest metal Zn at 2.83 Å", "moved_from_there_Å": 0.39, "s_electrons_gained_in_r²SCAN": 0.1, "initial-state_shift_in_r²SCAN_eV": 0.11, "of_which_the_change_from_the_perfect_film_eV": 0.09, "shift_with_the_hole_eV": {"r²SCAN": -0.32, "LAK": -0.31, "HSE06": -0.36}}, {"line": "Ga 2p of atom 23", "is": "a metal with a share of the trapped electrons", "neighbours": "O at 1.86, 1.87 and 1.89 Å; nearest metal Ga at 2.58 Å", "from_the_defect_Å": 2.88, "in_the_perfect_film": "O at 1.82, 1.82, 1.83 and 1.90 Å; nearest metal Ga at 2.77 Å", "moved_from_there_Å": 0.47, "s_electrons_gained_in_r²SCAN": 0.06, "initial-state_shift_in_r²SCAN_eV": -0.05, "of_which_the_change_from_the_perfect_film_eV": -0.03, "shift_with_the_hole_eV": {"r²SCAN": -0.46, "LAK": -0.49, "HSE06": -0.5}}], "other_atoms_within_4_Å": {"columns": "the atom (and its neighbours), its distance from the defect in Å, its initial-state shift in r²SCAN, and the change in that from the perfect film, in eV", "rows": ["O 158 (GaZn2) 1.69 -0.24 0.15", "Zn 68 (5 O, was 4 O) 2.56 -0.43 -0.81", "Ga 3 (5 O) 2.61 -0.18 -0.28", "Zn 65 (4 O) 2.72 -0.12 0.05", "Zn 43 (4 O) 2.78 -0.14 0.06", "Ga 1 (4 O) 2.96 -0.39 0.01", "O 96 (Ga2Zn) 3.01 -0.58 -0.05", "O 154 (Ga3) 3.01 -0.21 -0.25", "O 143 (Ga2Zn) 3.18 -0.31 -0.33", "O 88 (GaZn2) 3.21 -0.41 -0.08", "O 111 (GaZn2) 3.39 -0.24 0.01", "O 150 (Zn4) 3.50 -0.22 -0.36", "O 133 (Ga3) 3.52 0.21 -0.10", "O 160 (Ga2Zn2) 3.55 -0.60 -0.60", "Zn 49 (4 O) 3.58 0.05 -0.04", "O 104 (Ga3Zn, was Ga2Zn) 3.81 -0.27 0.08", "Ga 27 (5 O, was 4 O) 3.82 0.05 -0.04", "O 129 (GaZn2) 3.86 -0.65 -0.18", "Ga 4 (4 O) 3.87 0.05 -0.01", "O 137 (GaZn3) 3.88 -0.09 -0.11", "O 85 (GaZn3) 3.93 0.28 -0.03"]}, "initial-state_shifts_in_r²SCAN_of_the_cell's_89_O_other_than_a_hydroxyl's": {"mean_change_from_the_perfect_film_of_the_13_within_4_Å_eV": -0.14, "greatest_eV": {"here": 0.79, "at_the_same_sites_in_the_perfect_film": 0.78}, "number_over_+0.8_eV": {"here": 0, "at_the_same_sites_in_the_perfect_film": 0}}, "rough_addition_to_the_shifts_beside_the_defect_if_it_were_alone,_with_no_background_or_free_carriers,_as_a_point_charge_in_the_film's_calculated_static_permittivity_eV": -0.25, "mean_seconds_for_one_hole_on_16_vCPUs,_with_the_last_two_starting_from_r²SCAN's_orbitals": {"the start in PBEsol": 247, "r²SCAN": 304, "LAK": 309, "HSE06": 2937}, "run_times": ["r²SCAN ground state, with core levels and field gradients, in VASP, 2 runs (162 to 163 atoms): 632 to 645 s each on 16 vCPUs (AMD EPYC).", "single points with a core hole in r²SCAN, then LAK, then HSE06, in VASP, 3 runs (163 atoms): 3,184 to 4,288 s each on 16 vCPUs (AMD EPYC, Intel Xeon).", "LAK ground state, with core levels and field gradients, in VASP (163 atoms): 417 s on 16 vCPUs (Intel Xeon).", "HSE06 ground state, with core levels and field gradients, in VASP (163 atoms): 4,126 s on 16 vCPUs (AMD EPYC)."]}